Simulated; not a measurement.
{"material": "amorphous Y₀.₈Al₀.₂O₁.₅ on GaN", "family": "amorphous insulators on GaN and silicon carbide", "design": {"channel": "GaN", "host": "Y", "guest": "Al", "share": 0.2, "nitrogen": 0}, "what": "one cell of amorphous Y₀.₈Al₀.₂O₁.₅", "formula": "Al8Y32O60", "method": "Quenched from the melt with the learned potential PET-MAD, which also gave the vibrations, and relaxed with its cell in r²SCAN (our DFT code). The gap with vibrations is from one snapshot, so its difference from the gap at rest is noisy. A gap is at Γ. It passes over one filled level for every 20 anions, and up to as many empty ones that are spread over fewer than ten atoms. The optical permittivity is from r²SCAN in VASP.", "check_against_measurements": {"summary": "Barriers for holes were compared with 18 photoemission values from three groups, mostly of simple oxides on GaN. A change of insulator within one group's values was 0.63 eV off, against 1.03 eV for predicting no change, but among the metal oxides alone it was hardly better than predicting no change. Barriers for electrons failed the same check (1.6 eV off, no better than no change), and oxynitrides, the interface's own dipole and the other properties are unchecked.", "properties": {"barrier for holes": {"bar": "missed, with an error in a change of 0.63 eV, where 0.5 was allowed and predicting no change gives 1.03", "least_change_taken_as_resolved": "0.65 eV"}}, "failed": {"barrier for electrons": "an error in a change of 1.63 eV, against a bar of 0.50 and 1.60 for predicting no change"}}, "known_limit": "Against 12 measured cases on GaN and SiC, ten of this method's conduction edges were within about 0.8 eV, as often high as low. MgO's was about 3 eV too low, and that of an oxide of Al and Ti 1.5 eV too high. So a change in the barrier for electrons between insulators was no better than predicting none.", "caveats": ["By our own rule, a cell is partly crystallised if its cations' strongest Bragg peak is over half a perfect crystal's. Glassy ones have 0.15 to 0.4 of it, and some lie between.", "The hybrid's gaps of these glasses can miss those of real films by about 2 eV either way. Silica's is 9.9 eV against a measured 8.9 (Afanas'ev and Stesmans, 2000), and MgO's barriers on GaN are 2.3 eV for holes and 0.1 for electrons, against a measured 1.2 and 2.8 (Supardan and colleagues, 2019)."], "quench_ps": 14.1, "partly_crystallised": false, "density_g_cm3": 4.461, "optical_permittivity_zz": 3.466, "gap_ev": {"r2scan": 4.227, "hse06": 5.192, "dielectric_dependent_pbe0": 6.27, "dielectric_dependent_pbe0_with_vibrations": 6.136}, "cations": {"Al": {"anions_around": 4.0, "median_bond_angstrom": 1.768}, "Y": {"anions_around": 6.0, "median_bond_angstrom": 2.278}}, "largest_force_left_ev_angstrom": 0.033, "structure_from_learned_potential": {"lattice_angstrom": [[11.43, 0.0, 0.0], [0.0, 11.43, 0.0], [0.0, 0.0, 11.43]], "sites_fractional": [["Al", 0.0056, 0.4506, 0.0014], ["O", 0.1229, 0.437, 0.8997], ["O", 0.3672, 0.9722, 0.1086], ["Y", 0.4403, 0.6729, 0.0608], ["Y", 0.9247, 0.1439, 0.1098], ["Y", 0.6635, 0.4695, 0.1028], ["Y", 0.5874, 0.1708, 0.0264], ["Y", 0.3868, 0.5351, 0.6081], ["O", 0.9396, 0.3153, 0.0201], ["O", 0.5094, 0.416, 0.512], ["O", 0.6816, 0.4294, 0.7418], ["Y", 0.7027, 0.9096, 0.0786], ["O", 0.6604, 0.1771, 0.5075], ["Y", 0.3947, 0.9851, 0.9164], ["O", 0.4495, 0.407, 0.769], ["Y", 0.2406, 0.0979, 0.6539], ["Y", 0.4582, 0.4484, 0.3292], ["O", 0.5975, 0.9835, 0.9326], ["Al", 0.368, 0.1719, 0.4365], ["Y", 0.1753, 0.6496, 0.2382], ["O", 0.4814, 0.094, 0.373], ["O", 0.2418, 0.0886, 0.4559], ["Y", 0.9122, 0.4074, 0.3205], ["O", 0.6261, 0.8987, 0.6979], ["Y", 0.637, 0.6941, 0.32], ["Al", 0.2062, 0.3969, 0.3997], ["O", 0.6202, 0.8639, 0.4216], ["O", 0.2729, 0.5118, 0.3214], ["Y", 0.7987, 0.5106, 0.616], ["Al", 0.8987, 0.6852, 0.4055], ["Al", 0.0841, 0.8904, 0.8369], ["O", 0.8671, 0.9645, 0.1511], ["Y", 0.9945, 0.9452, 0.5829], ["O", 0.0816, 0.3265, 0.3475], ["Al", 0.9432, 0.8947, 0.2622], ["Y", 0.8962, 0.6917, 0.8297], ["O", 0.4818, 0.6733, 0.683], ["Y", 0.0868, 0.3825, 0.7128], ["O", 0.7878, 0.7669, 0.9766], ["O", 0.7825, 0.1321, 0.9683], ["Y", 0.7546, 0.0095, 0.7999], ["O", 0.4175, 0.1821, 0.949], ["O", 0.0881, 0.0679, 0.1847], ["O", 0.8534, 0.2233, 0.2697], ["O", 0.5376, 0.5668, 0.196], ["Y", 0.1017, 0.6283, 0.569], ["Y", 0.5638, 0.2882, 0.6364], ["O", 0.7129, 0.1833, 0.739], ["O", 0.355, 0.508, 0.9856], ["O", 0.5879, 0.5837, 0.9383], ["O", 0.185, 0.445, 0.5479], ["O", 0.4151, 0.1741, 0.5856], ["Y", 0.5912, 0.7432, 0.815], ["O", 0.8158, 0.9957, 0.6032], ["O", 0.6181, 0.0572, 0.179], ["Y", 0.7394, 0.8171, 0.564], ["Y", 0.3203, 0.3369, 0.8992], ["O", 0.3234, 0.7928, 0.2892], ["O", 0.3825, 0.9867, 0.7234], ["O", 0.4789, 0.6343, 0.4179], ["O", 0.2696, 0.6889, 0.5197], ["O", 0.2537, 0.7171, 0.0782], ["O", 0.0572, 0.5458, 0.1135], ["O", 0.2324, 0.6166, 0.7291], ["O", 0.0147, 0.5886, 0.3807], ["O", 0.328, 0.3032, 0.3758], ["Y", 0.2069, 0.6151, 0.9188], ["O", 0.9718, 0.5562, 0.6911], ["Y", 0.8426, 0.1972, 0.5817], ["Al", 0.374, 0.748, 0.4264], ["O", 0.4133, 0.7858, 0.8908], ["Y", 0.6614, 0.1819, 0.318], ["O", 0.2181, 0.2535, 0.7583], ["Y", 0.3313, 0.8009, 0.6865], ["O", 0.8853, 0.5389, 0.9537], ["O", 0.7641, 0.6341, 0.463], ["O", 0.9809, 0.9673, 0.3893], ["Y", 0.1893, 0.9157, 0.1126], ["O", 0.1523, 0.9012, 0.6929], ["O", 0.6285, 0.3498, 0.953], ["Y", 0.4679, 0.9388, 0.2612], ["O", 0.7497, 0.6861, 0.7095], ["O", 0.5901, 0.3237, 0.2115], ["O", 0.1827, 0.9655, 0.9275], ["O", 0.0663, 0.7488, 0.8986], ["Y", 0.0824, 0.1315, 0.368], ["O", 0.8428, 0.7719, 0.2897], ["O", 0.9142, 0.3165, 0.7175], ["Al", 0.573, 0.4578, 0.8496], ["O", 0.5738, 0.8004, 0.1663], ["O", 0.0342, 0.1341, 0.5693], ["Y", 0.8032, 0.3041, 0.8672], ["O", 0.802, 0.5411, 0.212], ["O", 0.9476, 0.7622, 0.5318], ["O", 0.0477, 0.7978, 0.1971], ["Y", 0.5248, 0.0015, 0.5619], ["O", 0.4007, 0.8726, 0.5128], ["O", 0.9355, 0.9137, 0.7938], ["Y", 0.9045, 0.6724, 0.1117], ["O", 0.8344, 0.3733, 0.4857]]}, "structure_after_r2scan": {"lattice_angstrom": [[11.485, 0.19, -0.145], [0.19, 11.448, -0.096], [-0.145, -0.096, 11.389]], "sites_fractional": [["Al", 0.0081, 0.4477, 0.9987], ["O", 0.1231, 0.428, 0.8972], ["O", 0.3595, 0.969, 0.11], ["Y", 0.4403, 0.6745, 0.0567], ["Y", 0.9225, 0.1452, 0.1107], ["Y", 0.6603, 0.4653, 0.1055], ["Y", 0.589, 0.1732, 0.0267], ["Y", 0.3837, 0.533, 0.6124], ["O", 0.9355, 0.3206, 0.027], ["O", 0.506, 0.4174, 0.5127], ["O", 0.6796, 0.4326, 0.7428], ["Y", 0.6982, 0.9071, 0.0834], ["O", 0.6673, 0.1945, 0.503], ["Y", 0.3941, 0.9888, 0.9215], ["O", 0.4483, 0.4065, 0.7666], ["Y", 0.24, 0.0956, 0.6501], ["Y", 0.4564, 0.45, 0.3297], ["O", 0.6004, 0.9873, 0.9342], ["Al", 0.3714, 0.1732, 0.4383], ["Y", 0.1764, 0.6532, 0.2381], ["O", 0.485, 0.0896, 0.3789], ["O", 0.2457, 0.0937, 0.4526], ["Y", 0.9134, 0.4058, 0.3224], ["O", 0.6297, 0.8985, 0.7003], ["Y", 0.6328, 0.6913, 0.3216], ["Al", 0.2076, 0.396, 0.3968], ["O", 0.6142, 0.8605, 0.4254], ["O", 0.2702, 0.5105, 0.3207], ["Y", 0.7989, 0.5107, 0.6198], ["Al", 0.8981, 0.6842, 0.4038], ["Al", 0.0853, 0.8937, 0.8329], ["O", 0.8581, 0.9721, 0.1582], ["Y", 0.9932, 0.9454, 0.5796], ["O", 0.0851, 0.324, 0.3437], ["Al", 0.9401, 0.8928, 0.2609], ["Y", 0.9018, 0.6962, 0.8287], ["O", 0.483, 0.6681, 0.6903], ["Y", 0.0836, 0.3778, 0.706], ["O", 0.7885, 0.769, 0.9737], ["O", 0.7827, 0.1375, 0.9677], ["Y", 0.7556, 0.0122, 0.8015], ["O", 0.4177, 0.1829, 0.952], ["O", 0.0854, 0.0655, 0.1821], ["O", 0.8547, 0.222, 0.2742], ["O", 0.5354, 0.5648, 0.1968], ["Y", 0.1029, 0.6279, 0.571], ["Y", 0.564, 0.2883, 0.636], ["O", 0.7151, 0.1855, 0.7378], ["O", 0.3573, 0.508, 0.9804], ["O", 0.5887, 0.5847, 0.9405], ["O", 0.1854, 0.4444, 0.5461], ["O", 0.4185, 0.1715, 0.589], ["Y", 0.5974, 0.7436, 0.8184], ["O", 0.814, 0.9974, 0.5993], ["O", 0.6085, 0.0548, 0.1782], ["Y", 0.7423, 0.8175, 0.5653], ["Y", 0.3221, 0.3363, 0.8945], ["O", 0.3183, 0.7955, 0.2931], ["O", 0.3801, 0.9846, 0.7279], ["O", 0.4784, 0.6355, 0.4156], ["O", 0.2694, 0.6859, 0.5217], ["O", 0.2537, 0.7151, 0.0772], ["O", 0.0643, 0.5485, 0.1052], ["O", 0.2333, 0.6172, 0.7333], ["O", 0.0158, 0.5888, 0.376], ["O", 0.3329, 0.3038, 0.3748], ["Y", 0.1989, 0.6077, 0.9228], ["O", 0.9751, 0.5562, 0.6894], ["Y", 0.8435, 0.1995, 0.5831], ["Al", 0.37, 0.7473, 0.4305], ["O", 0.4228, 0.792, 0.8946], ["Y", 0.6633, 0.1767, 0.3171], ["O", 0.2212, 0.2528, 0.752], ["Y", 0.3309, 0.7978, 0.6952], ["O", 0.8932, 0.5428, 0.9459], ["O", 0.7676, 0.633, 0.4607], ["O", 0.9881, 0.964, 0.387], ["Y", 0.1849, 0.9117, 0.1066], ["O", 0.151, 0.8992, 0.6905], ["O", 0.6249, 0.3504, 0.9504], ["Y", 0.4635, 0.9377, 0.2619], ["O", 0.753, 0.687, 0.7088], ["O", 0.5931, 0.3196, 0.2088], ["O", 0.183, 0.9689, 0.9242], ["O", 0.0712, 0.7547, 0.8946], ["Y", 0.0819, 0.1298, 0.3666], ["O", 0.842, 0.7729, 0.2879], ["O", 0.9126, 0.3179, 0.7227], ["Al", 0.5695, 0.4608, 0.8484], ["O", 0.5713, 0.7985, 0.1664], ["O", 0.0358, 0.1334, 0.5688], ["Y", 0.8008, 0.3072, 0.8684], ["O", 0.8025, 0.5386, 0.2088], ["O", 0.9462, 0.7628, 0.5315], ["O", 0.0426, 0.7971, 0.1896], ["Y", 0.517, 0.9931, 0.5671], ["O", 0.3944, 0.8685, 0.5222], ["O", 0.936, 0.9201, 0.7925], ["Y", 0.9024, 0.6667, 0.1111], ["O", 0.8491, 0.3762, 0.4904]]}, "run_times": ["r²SCAN and HSE06 on the channel's crystal in our DFT code (4 atoms): 11 s on 16 vCPUs (Intel Xeon).", "melt, quench and vibrations of the glass with PET-MAD, 6 runs (100 atoms): 1,628 to 1,835 s each on 4 vCPUs (AMD EPYC, Intel Xeon).", "r²SCAN relaxation of the glass in our DFT code, 6 runs (100 atoms): 88 to 340 s each on 16 vCPUs (AMD EPYC, Intel Xeon).", "levels of the glass in our DFT code, once with HSE06 and twice with dielectric-dependent PBE0, 6 runs (100 atoms): 212 to 380 s each on 16 vCPUs (AMD EPYC, Intel Xeon).", "melt and quench of the insulator on the channel with PET-MAD, 10 runs (287 atoms): 1,288 to 1,955 s each on 16 vCPUs (AMD EPYC).", "r²SCAN relaxation of the stack in our DFT code, 10 runs (377 atoms): 424 to 1,446 s each on 16 vCPUs (AMD EPYC, Intel Xeon)."]}